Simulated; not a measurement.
{"formula": "TiGeO4", "space_group": "P2_1/c", "property": "elastic stiffness", "method": {"name": "r²SCAN, from the stresses under strains of about 1% with the atoms relaxed, at 0 K", "program": "dft", "known_error": "In our tests of r²SCAN on semiconductors and insulators without moments, the bulk modulus was typically 6% from the measured one (167 crystals), and the shear modulus 4%, mostly too high (57)."}, "notes": ["The constants are the independent ones, in Voigt's notation, with x along a and y in the plane of a and b.", "The first three moduli are a polycrystal's, as Hill's means of Reuss's and Voigt's bounds, and they give the sound speeds and the Debye temperature. The hydrostatic bulk modulus is a single crystal's, in the limit of zero pressure. The minimum conductivity is Cahill's estimate of what vibrations alone would carry in the same solid fully disordered, at high temperature, and isn't the crystal's.", "An elastically stable crystal can still have unstable vibrations.", "The remaining notes are on the crystal's structure and ground state.", "The gap in r²SCAN is typically 20 to 30% too narrow, by our tests."], "values": {"bulk_modulus_GPa": 244, "shear_modulus_GPa": 131, "young_modulus_GPa": 332, "poisson_ratio": 0.27, "elastically_stable": true, "elastic_constants_GPa": {"C11": 399, "C12": 193, "C13": 157, "C22": 320, "C23": 178, "C33": 461, "C44": 164, "C55": 120, "C66": 211, "C15": 54.3, "C25": -3.4, "C35": 37.7, "C46": -40.7}, "density_g_per_cm3": 5.18, "hydrostatic_bulk_modulus_GPa": 240, "bulk_modulus_bounds_GPa": [240, 248], "shear_modulus_bounds_GPa": [119, 143], "universal_anisotropy_index": 1.0, "bulk_over_shear_modulus": 1.87, "young_moduli_along_x_y_z_GPa": [254, 191, 345], "linear_compressibilities_along_x_y_z_per_TPa": [1.39, 1.65, 1.14], "longitudinal_sound_speed_km_per_s": 8.99, "transverse_sound_speed_km_per_s": 5.02, "mean_sound_speed_km_per_s": 5.59, "debye_temperature_K": 776, "minimum_lattice_thermal_conductivity_W_per_m_K": 2.3}, "structure": {"cell": {"a": 5.373, "b": 4.492, "c": 5.347, "beta": 113.47}, "sites": [["Ti", "2a", 0, 0, 0], ["Ge", "2d", 0.5, 0, 0.5], ["O", "4e", 0.1603, 0.1864, 0.3554], ["O", "4e", 0.3534, 0.7023, 0.6571]], "relaxed_in": "r²SCAN", "starting_structure": "a calculated one from the Alexandria database"}, "ground_state": {"method": "r²SCAN", "program": "dft", "energy_above_hull_meV_per_atom": 46, "magnetic_order": "none"}, "run_times": {"this_property": ["r²SCAN relaxation in a fixed cell for the elastic constants, 8 runs (12 atoms, 160 k-points, 4 steps): 8 to 12 s each on 16 vCPUs (AMD EPYC), summing to 75 s."]}}